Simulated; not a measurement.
{"material": "amorphous Er₂Si₂O₇ on 4H-SiC", "family": "amorphous insulators on GaN and silicon carbide", "design": {"channel": "4H-SiC", "host": "Er", "guest": "Si", "share": 0.5, "nitrogen": 0}, "what": "one periodic stack of amorphous Er₂Si₂O₇ and 4H-SiC(0001), with two interfaces", "formula": "Er18C120H24O75Si138", "method": "Quenched from the melt with the learned potential PET-MAD, and partly relaxed in r²SCAN (our DFT code) with the channel's inner planes held. The barriers use this stack's line-up, HSE06 edges for the channel, and dielectric-dependent PBE0 edges for the vibrating glass. The channel is two mirrored halves, whose backs are capped with hydrogen and face each other across a gap.", "check_against_measurements": {"summary": "Barriers for holes were compared with 18 photoemission values from three groups, mostly of simple oxides on GaN. A change of insulator within one group's values was 0.63 eV off, against 1.03 eV for predicting no change, but among the metal oxides alone it was hardly better than predicting no change. Barriers for electrons failed the same check (1.6 eV off, no better than no change), and oxynitrides, the interface's own dipole and the other properties are unchecked.", "properties": {"barrier for holes": {"bar": "missed, with an error in a change of 0.63 eV, where 0.5 was allowed and predicting no change gives 1.03", "least_change_taken_as_resolved": "0.65 eV"}}, "failed": {"barrier for electrons": "an error in a change of 1.63 eV, against a bar of 0.50 and 1.60 for predicting no change"}}, "known_limit": "Against 12 measured cases on GaN and SiC, ten of this method's conduction edges were within about 0.8 eV, as often high as low. MgO's was about 3 eV too low, and that of an oxide of Al and Ti 1.5 eV too high. So a change in the barrier for electrons between insulators was no better than predicting none. Where our DFT code holds a lanthanide's 4f shell in the core, it uses pslibrary's PAW files with an added f projector. That projector was set by agreement with VASP, so a repeat in VASP isn't wholly independent.", "caveats": ["The learned potential treated Er as Y. DFT has Er with its 4f shell in the core, so the edges leave out any 4f levels.", "By our own rule, a cell is partly crystallised if its cations' strongest Bragg peak is over half a perfect crystal's. Glassy ones have 0.15 to 0.4 of it, and some lie between.", "The hybrid's gaps of these glasses can miss those of real films by about 2 eV either way. Silica's is 9.9 eV against a measured 8.9 (Afanas'ev and Stesmans, 2000), and MgO's barriers on GaN are 2.3 eV for holes and 0.1 for electrons, against a measured 1.2 and 2.8 (Supardan and colleagues, 2019)."], "against_photoemission": "This very pair wasn't compared. In the check's SiO₂ on 4H-SiC, the insulator's conduction edge over the channel's valence edge is 0.13 eV above one group's measured value, and the barrier for holes is 0.88 eV above one group's measured value. This design may miss by another amount.", "quench_ps": 13.8, "partly_crystallised": false, "strongest_bragg_peak_of_the_cations": 0.251, "barriers_ev": {"electrons": 1.034, "holes": 3.131}, "r2scan_gap_at_one_k_point_ev": 3.098, "largest_force_left_ev_angstrom": 0.081, "structure_from_learned_potential": {"lattice_angstrom": [[9.228, 5.328, 0.0], [-9.228, 5.328, 0.0], [0.0, 0.0, 45.278]], "sites_fractional": [["Si", 0.9959, 0.5048, 0.6065], ["Si", 0.1602, 0.8334, 0.6047], ["Si", 0.9992, 0.0025, 0.6052], ["Si", 0.1687, 0.3436, 0.6068], ["Si", 0.3339, 0.6731, 0.6061], ["Si", 0.3354, 0.1744, 0.6063], ["Si", 0.5024, 0.5045, 0.6066], ["Si", 0.6684, 0.8405, 0.6056], ["Si", 0.5062, 0.0051, 0.6038], ["Si", 0.6672, 0.3391, 0.6061], ["Si", 0.8378, 0.6759, 0.6036], ["Si", 0.8353, 0.1722, 0.6043], ["C", 0.1652, 0.6698, 0.5917], ["C", 0.3339, 0.0026, 0.5935], ["C", 0.167, 0.1725, 0.5929], ["C", 0.3361, 0.5063, 0.5921], ["C", 0.5015, 0.8371, 0.5912], ["C", 0.5002, 0.3374, 0.5915], ["C", 0.6676, 0.6727, 0.5924], ["C", 0.8347, 0.0043, 0.5911], ["C", 0.6686, 0.1725, 0.5909], ["C", 0.8326, 0.5054, 0.5912], ["C", 0.0019, 0.8399, 0.5896], ["C", 0.0008, 0.3393, 0.5923], ["Si", 0.166, 0.6668, 0.55], ["Si", 0.3334, 0.0004, 0.5501], ["Si", 0.1668, 0.1682, 0.5504], ["Si", 0.3338, 0.5009, 0.5503], ["Si", 0.5002, 0.8335, 0.5496], ["Si", 0.4998, 0.3341, 0.55], ["Si", 0.6662, 0.6675, 0.55], ["Si", 0.8336, 0.0005, 0.5495], ["Si", 0.6671, 0.1679, 0.5494], ["Si", 0.8332, 0.5007, 0.5498], ["Si", 0.0004, 0.8342, 0.5488], ["Si", 0.0004, 0.3346, 0.5501], ["C", 0.1667, 0.5, 0.5359], ["C", 0.3333, 0.8333, 0.5359], ["C", 0.1667, 1.0, 0.5359], ["C", 0.3333, 0.3333, 0.5359], ["C", 0.5, 0.6667, 0.5359], ["C", 0.5, 0.1667, 0.5359], ["C", 0.6667, 0.5, 0.5359], ["C", 0.8333, 0.8333, 0.5359], ["C", 0.6667, 1.0, 0.5359], ["C", 0.8333, 0.3333, 0.5359], ["C", 0.0, 0.6667, 0.5359], ["C", 0.0, 0.1667, 0.5359], ["Si", 0.1667, 0.5, 0.494], ["Si", 0.3333, 0.8333, 0.494], ["Si", 0.1667, 1.0, 0.494], ["Si", 0.3333, 0.3333, 0.494], ["Si", 0.5, 0.6667, 0.494], ["Si", 0.5, 0.1667, 0.494], ["Si", 0.6667, 0.5, 0.494], ["Si", 0.8333, 0.8333, 0.494], ["Si", 0.6667, 1.0, 0.494], ["Si", 0.8333, 0.3333, 0.494], ["Si", 0.0, 0.6667, 0.494], ["Si", 0.0, 0.1667, 0.494], ["C", 0.1667, 0.6667, 0.4801], ["C", 0.3333, 0.0, 0.4801], ["C", 0.1667, 0.1667, 0.4801], ["C", 0.3333, 0.5, 0.4801], ["C", 0.5, 0.8333, 0.4801], ["C", 0.5, 0.3333, 0.4801], ["C", 0.6667, 0.6667, 0.4801], ["C", 0.8333, 0.0, 0.4801], ["C", 0.6667, 0.1667, 0.4801], ["C", 0.8333, 0.5, 0.4801], ["C", 0.0, 0.8333, 0.4801], ["C", 0.0, 0.3333, 0.4801], ["Si", 0.1667, 0.6667, 0.4384], ["Si", 0.3333, 0.0, 0.4384], ["Si", 0.1667, 0.1667, 0.4384], ["Si", 0.3333, 0.5, 0.4384], ["Si", 0.5, 0.8333, 0.4384], ["Si", 0.5, 0.3333, 0.4384], ["Si", 0.6667, 0.6667, 0.4384], ["Si", 0.8333, 0.0, 0.4384], ["Si", 0.6667, 0.1667, 0.4384], ["Si", 0.8333, 0.5, 0.4384], ["Si", 0.0, 0.8333, 0.4384], ["Si", 0.0, 0.3333, 0.4384], ["C", 1.0, 0.5, 0.4246], ["C", 0.1667, 0.8333, 0.4246], ["C", 0.0, 0.0, 0.4246], ["C", 0.1667, 0.3333, 0.4246], ["C", 0.3333, 0.6667, 0.4246], ["C", 0.3333, 0.1667, 0.4246], ["C", 0.5, 0.5, 0.4246], ["C", 0.6667, 0.8333, 0.4246], ["C", 0.5, 1.0, 0.4246], ["C", 0.6667, 0.3333, 0.4246], ["C", 0.8333, 0.6667, 0.4246], ["C", 0.8333, 0.1667, 0.4246], ["Si", 1.0, 0.5, 0.3828], ["Si", 0.1667, 0.8333, 0.3828], ["Si", 0.0, 0.0, 0.3828], ["Si", 0.1667, 0.3333, 0.3828], ["Si", 0.3333, 0.6667, 0.3828], ["Si", 0.3333, 0.1667, 0.3828], ["Si", 0.5, 0.5, 0.3828], ["Si", 0.6667, 0.8333, 0.3828], ["Si", 0.5, 1.0, 0.3828], ["Si", 0.6667, 0.3333, 0.3828], ["Si", 0.8333, 0.6667, 0.3828], ["Si", 0.8333, 0.1667, 0.3828], ["C", 0.1667, 0.6667, 0.3689], ["C", 0.3333, 0.0, 0.3689], ["C", 0.1667, 0.1667, 0.3689], ["C", 0.3333, 0.5, 0.3689], ["C", 0.5, 0.8333, 0.3689], ["C", 0.5, 0.3333, 0.3689], ["C", 0.6667, 0.6667, 0.3689], ["C", 0.8333, 0.0, 0.3689], ["C", 0.6667, 0.1667, 0.3689], ["C", 0.8333, 0.5, 0.3689], ["C", 0.0, 0.8333, 0.3689], ["C", 0.0, 0.3333, 0.3689], ["H", 0.1667, 0.6667, 0.3453], ["H", 0.3333, 0.0, 0.3453], ["H", 0.1667, 0.1667, 0.3453], ["H", 0.3333, 0.5, 0.3453], ["H", 0.5, 0.8333, 0.3453], ["H", 0.5, 0.3333, 0.3453], ["H", 0.6667, 0.6667, 0.3453], ["H", 0.8333, 0.0, 0.3453], ["H", 0.6667, 0.1667, 0.3453], ["H", 0.8333, 0.5, 0.3453], ["H", 0.0, 0.8333, 0.3453], ["H", 0.0, 0.3333, 0.3453], ["Si", 0.9937, 0.4976, 0.9978], ["Si", 0.1676, 0.8347, 0.9999], ["Si", 0.0058, 0.0015, 0.0024], ["Si", 0.163, 0.3322, 0.9981], ["Si", 0.3337, 0.6659, 0.998], ["Si", 0.3338, 0.1648, 0.0016], ["Si", 0.4932, 0.4909, 0.9989], ["Si", 0.6645, 0.8309, 0.0018], ["Si", 0.4994, 0.9976, 0.9995], ["Si", 0.6663, 0.3285, 0.0004], ["Si", 0.8301, 0.6676, 0.9997], ["Si", 0.829, 0.1603, 0.0002], ["C", 0.1646, 0.6652, 0.0118], ["C", 0.3323, 0.9972, 0.0143], ["C", 0.1685, 0.1695, 0.0148], ["C", 0.331, 0.4982, 0.0125], ["C", 0.4983, 0.8305, 0.0139], ["C", 0.4996, 0.3308, 0.0139], ["C", 0.6616, 0.6613, 0.0134], ["C", 0.8348, 0.9966, 0.0144], ["C", 0.6651, 0.1625, 0.0146], ["C", 0.832, 0.5016, 0.0131], ["C", 0.9998, 0.8311, 0.0139], ["C", 0.9962, 0.3324, 0.0126], ["Si", 0.1662, 0.6664, 0.0548], ["Si", 0.3332, 0.9992, 0.0558], ["Si", 0.1671, 0.1679, 0.056], ["Si", 0.3329, 0.4998, 0.0548], ["Si", 0.4994, 0.8326, 0.0555], ["Si", 0.4998, 0.333, 0.0556], ["Si", 0.6652, 0.665, 0.0555], ["Si", 0.8337, 0.9998, 0.056], ["Si", 0.6664, 0.1659, 0.0557], ["Si", 0.8336, 0.5005, 0.0552], ["Si", 0.0001, 0.8326, 0.0559], ["Si", 0.9993, 0.3336, 0.0549], ["C", 0.1667, 0.5, 0.0694], ["C", 0.3333, 0.8333, 0.0694], ["C", 0.1667, 1.0, 0.0694], ["C", 0.3333, 0.3333, 0.0694], ["C", 0.5, 0.6667, 0.0694], ["C", 0.5, 0.1667, 0.0694], ["C", 0.6667, 0.5, 0.0694], ["C", 0.8333, 0.8333, 0.0694], ["C", 0.6667, 1.0, 0.0694], ["C", 0.8333, 0.3333, 0.0694], ["C", 0.0, 0.6667, 0.0694], ["C", 0.0, 0.1667, 0.0694], ["Si", 0.1667, 0.5, 0.1112], ["Si", 0.3333, 0.8333, 0.1112], ["Si", 0.1667, 1.0, 0.1112], ["Si", 0.3333, 0.3333, 0.1112], ["Si", 0.5, 0.6667, 0.1112], ["Si", 0.5, 0.1667, 0.1112], ["Si", 0.6667, 0.5, 0.1112], ["Si", 0.8333, 0.8333, 0.1112], ["Si", 0.6667, 1.0, 0.1112], ["Si", 0.8333, 0.3333, 0.1112], ["Si", 0.0, 0.6667, 0.1112], ["Si", 0.0, 0.1667, 0.1112], ["C", 0.1667, 0.6667, 0.1251], ["C", 0.3333, 0.0, 0.1251], ["C", 0.1667, 0.1667, 0.1251], ["C", 0.3333, 0.5, 0.1251], ["C", 0.5, 0.8333, 0.1251], ["C", 0.5, 0.3333, 0.1251], ["C", 0.6667, 0.6667, 0.1251], ["C", 0.8333, 0.0, 0.1251], ["C", 0.6667, 0.1667, 0.1251], ["C", 0.8333, 0.5, 0.1251], ["C", 0.0, 0.8333, 0.1251], ["C", 0.0, 0.3333, 0.1251], ["Si", 0.1667, 0.6667, 0.1668], ["Si", 0.3333, 0.0, 0.1668], ["Si", 0.1667, 0.1667, 0.1668], ["Si", 0.3333, 0.5, 0.1668], ["Si", 0.5, 0.8333, 0.1668], ["Si", 0.5, 0.3333, 0.1668], ["Si", 0.6667, 0.6667, 0.1668], ["Si", 0.8333, 0.0, 0.1668], ["Si", 0.6667, 0.1667, 0.1668], ["Si", 0.8333, 0.5, 0.1668], ["Si", 0.0, 0.8333, 0.1668], ["Si", 0.0, 0.3333, 0.1668], ["C", 1.0, 0.5, 0.1806], ["C", 0.1667, 0.8333, 0.1806], ["C", 0.0, 0.0, 0.1806], ["C", 0.1667, 0.3333, 0.1806], ["C", 0.3333, 0.6667, 0.1806], ["C", 0.3333, 0.1667, 0.1806], ["C", 0.5, 0.5, 0.1806], ["C", 0.6667, 0.8333, 0.1806], ["C", 0.5, 1.0, 0.1806], ["C", 0.6667, 0.3333, 0.1806], ["C", 0.8333, 0.6667, 0.1806], ["C", 0.8333, 0.1667, 0.1806], ["Si", 1.0, 0.5, 0.2224], ["Si", 0.1667, 0.8333, 0.2224], ["Si", 0.0, 0.0, 0.2224], ["Si", 0.1667, 0.3333, 0.2224], ["Si", 0.3333, 0.6667, 0.2224], ["Si", 0.3333, 0.1667, 0.2224], ["Si", 0.5, 0.5, 0.2224], ["Si", 0.6667, 0.8333, 0.2224], ["Si", 0.5, 1.0, 0.2224], ["Si", 0.6667, 0.3333, 0.2224], ["Si", 0.8333, 0.6667, 0.2224], ["Si", 0.8333, 0.1667, 0.2224], ["C", 0.1667, 0.6667, 0.2364], ["C", 0.3333, 0.0, 0.2364], ["C", 0.1667, 0.1667, 0.2364], ["C", 0.3333, 0.5, 0.2364], ["C", 0.5, 0.8333, 0.2364], ["C", 0.5, 0.3333, 0.2364], ["C", 0.6667, 0.6667, 0.2364], ["C", 0.8333, 0.0, 0.2364], ["C", 0.6667, 0.1667, 0.2364], ["C", 0.8333, 0.5, 0.2364], ["C", 0.0, 0.8333, 0.2364], ["C", 0.0, 0.3333, 0.2364], ["H", 0.1667, 0.6667, 0.26], ["H", 0.3333, 0.0, 0.26], ["H", 0.1667, 0.1667, 0.26], ["H", 0.3333, 0.5, 0.26], ["H", 0.5, 0.8333, 0.26], ["H", 0.5, 0.3333, 0.26], ["H", 0.6667, 0.6667, 0.26], ["H", 0.8333, 0.0, 0.26], ["H", 0.6667, 0.1667, 0.26], ["H", 0.8333, 0.5, 0.26], ["H", 0.0, 0.8333, 0.26], ["H", 0.0, 0.3333, 0.26], ["O", 0.2279, 0.439, 0.7027], ["Si", 0.5202, 0.8213, 0.8602], ["O", 0.6705, 0.8685, 0.6421], ["Si", 0.5631, 0.4915, 0.7364], ["O", 0.3871, 0.4402, 0.9023], ["Er", 0.3369, 0.3525, 0.6714], ["O", 0.0349, 0.0059, 0.9658], ["O", 0.4891, 0.1161, 0.7021], ["O", 0.6747, 0.3241, 0.9655], ["O", 0.9202, 0.3428, 0.8199], ["O", 0.4153, 0.4374, 0.7562], ["O", 0.2548, 0.7867, 0.6993], ["Si", 0.4573, 0.5276, 0.8707], ["O", 0.431, 0.1609, 0.7901], ["O", 0.3377, 0.1767, 0.6427], ["O", 0.6593, 0.1707, 0.8498], ["Si", 0.5164, 0.0938, 0.8707], ["Si", 0.3278, 0.8182, 0.732], ["O", 0.6557, 0.9012, 0.8822], ["O", 0.6756, 0.6664, 0.7411], ["O", 0.3285, 0.6689, 0.9621], ["O", 0.6438, 0.6142, 0.7968], ["O", 0.1684, 0.8559, 0.9612], ["O", 0.8305, 0.0155, 0.8328], ["O", 0.1035, 0.263, 0.833], ["Si", 0.7522, 0.5661, 0.8499], ["O", 0.836, 0.5158, 0.8749], ["O", 0.0804, 0.6363, 0.8408], ["Er", 0.0646, 0.6321, 0.7914], ["O", 0.5876, 0.3888, 0.9146], ["O", 0.5105, 0.502, 0.6427], ["O", 0.504, 0.9126, 0.7332], ["O", 0.138, 0.9862, 0.6858], ["O", 0.8399, 0.4629, 0.7084], ["Er", 0.4797, 0.3978, 0.8027], ["O", 0.6708, 0.3461, 0.6415], ["O", 0.6773, 0.4295, 0.827], ["O", 0.4793, 0.4685, 0.9627], ["Si", 0.68, 0.0161, 0.6551], ["O", 0.3813, 0.1152, 0.8612], ["Er", 0.7383, 0.5202, 0.6719], ["Si", 0.7516, 0.7675, 0.9435], ["O", 0.8594, 0.7018, 0.6395], ["O", 0.4136, 0.6537, 0.8701], ["O", 0.8759, 0.7291, 0.8418], ["O", 0.9906, 0.5103, 0.6423], ["Si", 0.5183, 0.4755, 0.928], ["O", 0.5521, 0.1107, 0.9049], ["Si", 0.7775, 0.3835, 0.7389], ["Si", 0.7573, 0.7211, 0.7734], ["Si", 0.2869, 0.0166, 0.7785], ["O", 0.4983, 0.989, 0.9643], ["O", 0.9174, 0.755, 0.6899], ["Si", 0.0661, 0.3466, 0.8076], ["O", 0.6396, 0.4039, 0.7519], ["O", 0.0373, 0.473, 0.8932], ["O", 0.3214, 0.1461, 0.9655], ["Er", 0.2156, 0.4465, 0.7495], ["O", 0.3844, 0.4046, 0.8456], ["O", 0.8209, 0.1343, 0.9647], ["O", 0.9868, 0.5056, 0.961], ["O", 0.0514, 0.2518, 0.7777], ["Er", 0.698, 0.2523, 0.8013], ["O", 0.8249, 0.6913, 0.963], ["O", 0.1755, 0.0554, 0.9161], ["O", 0.0949, 0.005, 0.8458], ["O", 0.849, 0.9018, 0.9221], ["O", 0.2802, 0.9317, 0.7468], ["Er", 0.9956, 0.1567, 0.9337], ["O", 0.7099, 0.2046, 0.7383], ["Er", 0.0227, 0.0539, 0.804], ["O", 0.8188, 0.1548, 0.6406], ["O", 0.6601, 0.0434, 0.7921], ["Er", 0.1634, 0.6484, 0.9339], ["Er", 0.2028, 0.8812, 0.8508], ["O", 0.1513, 0.3217, 0.9626], ["Si", 0.1822, 0.0142, 0.9495], ["O", 0.7854, 0.885, 0.7839], ["Er", 0.7655, 0.3594, 0.9242], ["Er", 0.0559, 0.8747, 0.7272], ["Si", 0.0047, 0.8558, 0.6605], ["Er", 0.1638, 0.559, 0.6717], ["O", 0.8276, 0.1984, 0.911], ["O", 0.6252, 0.65, 0.9227], ["O", 0.9892, 0.9795, 0.6413], ["Si", 0.0156, 0.589, 0.8741], ["O", 0.1598, 0.0513, 0.7683], ["O", 0.1778, 0.3643, 0.6428], ["O", 0.1371, 0.8355, 0.6418], ["O", 0.2205, 0.8795, 0.8017], ["O", 0.529, 0.0094, 0.6413], ["O", 0.2401, 0.6707, 0.7512], ["Er", 0.339, 0.997, 0.6686], ["Si", 0.6995, 0.9372, 0.808], ["O", 0.1027, 0.7412, 0.8928], ["O", 0.3304, 0.6852, 0.6417], ["Er", 0.6403, 0.9976, 0.9308], ["O", 0.9218, 0.7477, 0.7687], ["O", 0.0088, 0.1334, 0.8855], ["Si", 0.5985, 0.0723, 0.7163], ["O", 0.5638, 0.8102, 0.8261], ["O", 0.1827, 0.509, 0.7975], ["O", 0.5369, 0.454, 0.7019], ["O", 0.6831, 0.0357, 0.6903], ["Er", 0.8915, 0.2263, 0.8644], ["O", 0.4305, 0.9096, 0.8621], ["Er", 0.2319, 0.1992, 0.8735], ["O", 0.8861, 0.4374, 0.7673], ["O", 0.6704, 0.8299, 0.965], ["O", 0.632, 0.5985, 0.8662], ["Er", 0.8681, 0.8963, 0.8724]]}, "structure_after_r2scan": {"lattice_angstrom": [[9.228, 5.328, 0.0], [-9.228, 5.328, 0.0], [0.0, 0.0, 45.278]], "sites_fractional": [["Si", 0.9962, 0.5024, 0.6066], ["Si", 0.1597, 0.8309, 0.6045], ["Si", 0.9979, 0.999, 0.6056], ["Si", 0.1686, 0.3415, 0.6069], ["Si", 0.333, 0.6712, 0.6062], ["Si", 0.3349, 0.1723, 0.6067], ["Si", 0.5017, 0.5029, 0.6067], ["Si", 0.6675, 0.8382, 0.6054], ["Si", 0.5054, 0.0033, 0.6039], ["Si", 0.6672, 0.3378, 0.6063], ["Si", 0.8364, 0.6726, 0.6039], ["Si", 0.8345, 0.1697, 0.6043], ["C", 0.1649, 0.6679, 0.5918], ["C", 0.3334, 0.0012, 0.5937], ["C", 0.1661, 0.17, 0.5934], ["C", 0.3356, 0.5048, 0.5922], ["C", 0.5003, 0.8353, 0.5912], ["C", 0.4997, 0.3356, 0.5918], ["C", 0.6671, 0.6707, 0.5925], ["C", 0.8346, 0.0025, 0.5912], ["C", 0.6681, 0.1711, 0.5911], ["C", 0.8327, 0.5034, 0.5914], ["C", 0.0007, 0.8372, 0.5898], ["C", 0.0005, 0.3369, 0.5924], ["Si", 0.1659, 0.6664, 0.55], ["Si", 0.3334, 0.0001, 0.5501], ["Si", 0.1665, 0.1677, 0.5505], ["Si", 0.3338, 0.5007, 0.5503], ["Si", 0.4999, 0.8331, 0.5496], ["Si", 0.4997, 0.3338, 0.5502], ["Si", 0.6662, 0.6671, 0.5501], ["Si", 0.8337, 0.0002, 0.5496], ["Si", 0.667, 0.1678, 0.5496], ["Si", 0.8332, 0.5004, 0.5499], ["Si", 0.0, 0.8337, 0.549], ["Si", 0.0003, 0.334, 0.5502], ["C", 0.1667, 0.5, 0.5359], ["C", 0.3333, 0.8333, 0.5359], ["C", 0.1667, 1.0, 0.5359], ["C", 0.3333, 0.3333, 0.5359], ["C", 0.5, 0.6667, 0.5359], ["C", 0.5, 0.1667, 0.5359], ["C", 0.6667, 0.5, 0.5359], ["C", 0.8333, 0.8333, 0.5359], ["C", 0.6667, 1.0, 0.5359], ["C", 0.8333, 0.3333, 0.5359], ["C", 0.0, 0.6667, 0.5359], ["C", 0.0, 0.1667, 0.5359], ["Si", 0.1667, 0.5, 0.494], ["Si", 0.3333, 0.8333, 0.494], ["Si", 0.1667, 1.0, 0.494], ["Si", 0.3333, 0.3333, 0.494], ["Si", 0.5, 0.6667, 0.494], ["Si", 0.5, 0.1667, 0.494], ["Si", 0.6667, 0.5, 0.494], ["Si", 0.8333, 0.8333, 0.494], ["Si", 0.6667, 1.0, 0.494], ["Si", 0.8333, 0.3333, 0.494], ["Si", 0.0, 0.6667, 0.494], ["Si", 0.0, 0.1667, 0.494], ["C", 0.1667, 0.6667, 0.4801], ["C", 0.3333, 0.0, 0.4801], ["C", 0.1667, 0.1667, 0.4801], ["C", 0.3333, 0.5, 0.4801], ["C", 0.5, 0.8333, 0.4801], ["C", 0.5, 0.3333, 0.4801], ["C", 0.6667, 0.6667, 0.4801], ["C", 0.8333, 0.0, 0.4801], ["C", 0.6667, 0.1667, 0.4801], ["C", 0.8333, 0.5, 0.4801], ["C", 0.0, 0.8333, 0.4801], ["C", 0.0, 0.3333, 0.4801], ["Si", 0.1667, 0.6667, 0.4384], ["Si", 0.3333, 0.0, 0.4384], ["Si", 0.1667, 0.1667, 0.4384], ["Si", 0.3333, 0.5, 0.4384], ["Si", 0.5, 0.8333, 0.4384], ["Si", 0.5, 0.3333, 0.4384], ["Si", 0.6667, 0.6667, 0.4384], ["Si", 0.8333, 0.0, 0.4384], ["Si", 0.6667, 0.1667, 0.4384], ["Si", 0.8333, 0.5, 0.4384], ["Si", 0.0, 0.8333, 0.4384], ["Si", 0.0, 0.3333, 0.4384], ["C", 1.0, 0.5, 0.4246], ["C", 0.1667, 0.8333, 0.4246], ["C", 0.0, 0.0, 0.4246], ["C", 0.1667, 0.3333, 0.4246], ["C", 0.3333, 0.6667, 0.4246], ["C", 0.3333, 0.1667, 0.4246], ["C", 0.5, 0.5, 0.4246], ["C", 0.6667, 0.8333, 0.4246], ["C", 0.5, 1.0, 0.4246], ["C", 0.6667, 0.3333, 0.4246], ["C", 0.8333, 0.6667, 0.4246], ["C", 0.8333, 0.1667, 0.4246], ["Si", 1.0, 0.5, 0.3828], ["Si", 0.1667, 0.8333, 0.3828], ["Si", 0.0, 0.0, 0.3828], ["Si", 0.1667, 0.3333, 0.3828], ["Si", 0.3333, 0.6667, 0.3828], ["Si", 0.3333, 0.1667, 0.3828], ["Si", 0.5, 0.5, 0.3828], ["Si", 0.6667, 0.8333, 0.3828], ["Si", 0.5, 1.0, 0.3828], ["Si", 0.6667, 0.3333, 0.3828], ["Si", 0.8333, 0.6667, 0.3828], ["Si", 0.8333, 0.1667, 0.3828], ["C", 0.1667, 0.6667, 0.3689], ["C", 0.3333, 0.0, 0.3689], ["C", 0.1667, 0.1667, 0.3689], ["C", 0.3333, 0.5, 0.3689], ["C", 0.5, 0.8333, 0.3689], ["C", 0.5, 0.3333, 0.3689], ["C", 0.6667, 0.6667, 0.3689], ["C", 0.8333, 0.0, 0.3689], ["C", 0.6667, 0.1667, 0.3689], ["C", 0.8333, 0.5, 0.3689], ["C", 0.0, 0.8333, 0.3689], ["C", 0.0, 0.3333, 0.3689], ["H", 0.1667, 0.6667, 0.3453], ["H", 0.3333, 0.0, 0.3453], ["H", 0.1667, 0.1667, 0.3453], ["H", 0.3333, 0.5, 0.3453], ["H", 0.5, 0.8333, 0.3453], ["H", 0.5, 0.3333, 0.3453], ["H", 0.6667, 0.6667, 0.3453], ["H", 0.8333, 0.0, 0.3453], ["H", 0.6667, 0.1667, 0.3453], ["H", 0.8333, 0.5, 0.3453], ["H", 0.0, 0.8333, 0.3453], ["H", 0.0, 0.3333, 0.3453], ["Si", 0.9953, 0.4964, 0.998], ["Si", 0.1679, 0.8343, 0.0011], ["Si", 0.0056, 0.0003, 0.002], ["Si", 0.1621, 0.329, 0.9976], ["Si", 0.3348, 0.6651, 0.998], ["Si", 0.3339, 0.1636, 0.0013], ["Si", 0.4929, 0.4892, 0.9987], ["Si", 0.6638, 0.8273, 0.0015], ["Si", 0.502, 0.9972, 0.9987], ["Si", 0.6687, 0.3295, 0.9994], ["Si", 0.8314, 0.6664, 0.0002], ["Si", 0.8291, 0.1583, 0.9993], ["C", 0.1659, 0.6649, 0.0121], ["C", 0.3347, 0.9972, 0.014], ["C", 0.1686, 0.1677, 0.0146], ["C", 0.3305, 0.4964, 0.0122], ["C", 0.4993, 0.8301, 0.0137], ["C", 0.5005, 0.3296, 0.0134], ["C", 0.6616, 0.6591, 0.0134], ["C", 0.8342, 0.9944, 0.0138], ["C", 0.6663, 0.1628, 0.0138], ["C", 0.8331, 0.5007, 0.0131], ["C", 0.0002, 0.8309, 0.0142], ["C", 0.9961, 0.3301, 0.0123], ["Si", 0.1665, 0.6663, 0.0549], ["Si", 0.334, 0.9994, 0.0557], ["Si", 0.1671, 0.1677, 0.0558], ["Si", 0.3326, 0.4993, 0.0546], ["Si", 0.4996, 0.8326, 0.0553], ["Si", 0.5, 0.3327, 0.0553], ["Si", 0.665, 0.6644, 0.0555], ["Si", 0.8336, 0.9994, 0.0557], ["Si", 0.6666, 0.1659, 0.0552], ["Si", 0.8334, 0.5001, 0.0551], ["Si", 0.0001, 0.8326, 0.056], ["Si", 0.999, 0.3329, 0.0547], ["C", 0.1667, 0.5, 0.0694], ["C", 0.3333, 0.8333, 0.0694], ["C", 0.1667, 1.0, 0.0694], ["C", 0.3333, 0.3333, 0.0694], ["C", 0.5, 0.6667, 0.0694], ["C", 0.5, 0.1667, 0.0694], ["C", 0.6667, 0.5, 0.0694], ["C", 0.8333, 0.8333, 0.0694], ["C", 0.6667, 1.0, 0.0694], ["C", 0.8333, 0.3333, 0.0694], ["C", 0.0, 0.6667, 0.0694], ["C", 0.0, 0.1667, 0.0694], ["Si", 0.1667, 0.5, 0.1112], ["Si", 0.3333, 0.8333, 0.1112], ["Si", 0.1667, 1.0, 0.1112], ["Si", 0.3333, 0.3333, 0.1112], ["Si", 0.5, 0.6667, 0.1112], ["Si", 0.5, 0.1667, 0.1112], ["Si", 0.6667, 0.5, 0.1112], ["Si", 0.8333, 0.8333, 0.1112], ["Si", 0.6667, 1.0, 0.1112], ["Si", 0.8333, 0.3333, 0.1112], ["Si", 0.0, 0.6667, 0.1112], ["Si", 0.0, 0.1667, 0.1112], ["C", 0.1667, 0.6667, 0.1251], ["C", 0.3333, 0.0, 0.1251], ["C", 0.1667, 0.1667, 0.1251], ["C", 0.3333, 0.5, 0.1251], ["C", 0.5, 0.8333, 0.1251], ["C", 0.5, 0.3333, 0.1251], ["C", 0.6667, 0.6667, 0.1251], ["C", 0.8333, 0.0, 0.1251], ["C", 0.6667, 0.1667, 0.1251], ["C", 0.8333, 0.5, 0.1251], ["C", 0.0, 0.8333, 0.1251], ["C", 0.0, 0.3333, 0.1251], ["Si", 0.1667, 0.6667, 0.1668], ["Si", 0.3333, 0.0, 0.1668], ["Si", 0.1667, 0.1667, 0.1668], ["Si", 0.3333, 0.5, 0.1668], ["Si", 0.5, 0.8333, 0.1668], ["Si", 0.5, 0.3333, 0.1668], ["Si", 0.6667, 0.6667, 0.1668], ["Si", 0.8333, 0.0, 0.1668], ["Si", 0.6667, 0.1667, 0.1668], ["Si", 0.8333, 0.5, 0.1668], ["Si", 0.0, 0.8333, 0.1668], ["Si", 0.0, 0.3333, 0.1668], ["C", 1.0, 0.5, 0.1806], ["C", 0.1667, 0.8333, 0.1806], ["C", 0.0, 0.0, 0.1806], ["C", 0.1667, 0.3333, 0.1806], ["C", 0.3333, 0.6667, 0.1806], ["C", 0.3333, 0.1667, 0.1806], ["C", 0.5, 0.5, 0.1806], ["C", 0.6667, 0.8333, 0.1806], ["C", 0.5, 1.0, 0.1806], ["C", 0.6667, 0.3333, 0.1806], ["C", 0.8333, 0.6667, 0.1806], ["C", 0.8333, 0.1667, 0.1806], ["Si", 1.0, 0.5, 0.2224], ["Si", 0.1667, 0.8333, 0.2224], ["Si", 0.0, 0.0, 0.2224], ["Si", 0.1667, 0.3333, 0.2224], ["Si", 0.3333, 0.6667, 0.2224], ["Si", 0.3333, 0.1667, 0.2224], ["Si", 0.5, 0.5, 0.2224], ["Si", 0.6667, 0.8333, 0.2224], ["Si", 0.5, 1.0, 0.2224], ["Si", 0.6667, 0.3333, 0.2224], ["Si", 0.8333, 0.6667, 0.2224], ["Si", 0.8333, 0.1667, 0.2224], ["C", 0.1667, 0.6667, 0.2364], ["C", 0.3333, 0.0, 0.2364], ["C", 0.1667, 0.1667, 0.2364], ["C", 0.3333, 0.5, 0.2364], ["C", 0.5, 0.8333, 0.2364], ["C", 0.5, 0.3333, 0.2364], ["C", 0.6667, 0.6667, 0.2364], ["C", 0.8333, 0.0, 0.2364], ["C", 0.6667, 0.1667, 0.2364], ["C", 0.8333, 0.5, 0.2364], ["C", 0.0, 0.8333, 0.2364], ["C", 0.0, 0.3333, 0.2364], ["H", 0.1667, 0.6667, 0.26], ["H", 0.3333, 0.0, 0.26], ["H", 0.1667, 0.1667, 0.26], ["H", 0.3333, 0.5, 0.26], ["H", 0.5, 0.8333, 0.26], ["H", 0.5, 0.3333, 0.26], ["H", 0.6667, 0.6667, 0.26], ["H", 0.8333, 0.0, 0.26], ["H", 0.6667, 0.1667, 0.26], ["H", 0.8333, 0.5, 0.26], ["H", 0.0, 0.8333, 0.26], ["H", 0.0, 0.3333, 0.26], ["O", 0.2332, 0.4325, 0.7028], ["Si", 0.515, 0.7962, 0.8579], ["O", 0.6685, 0.8645, 0.6418], ["Si", 0.5636, 0.4769, 0.7367], ["O", 0.3805, 0.4333, 0.9023], ["Er", 0.3415, 0.352, 0.6712], ["O", 0.0345, 0.005, 0.9651], ["O", 0.4796, 0.0945, 0.7022], ["O", 0.6822, 0.3311, 0.9644], ["O", 0.9143, 0.3084, 0.819], ["O", 0.419, 0.428, 0.7573], ["O", 0.2369, 0.7766, 0.7013], ["Si", 0.4509, 0.5021, 0.8695], ["O", 0.4389, 0.1436, 0.7919], ["O", 0.3368, 0.1731, 0.6433], ["O", 0.6501, 0.1435, 0.8492], ["Si", 0.5048, 0.0621, 0.8693], ["Si", 0.3263, 0.8014, 0.7324], ["O", 0.6473, 0.8743, 0.881], ["O", 0.6821, 0.6501, 0.741], ["O", 0.3318, 0.6718, 0.962], ["O", 0.6585, 0.5947, 0.7966], ["O", 0.1679, 0.8546, 0.9621], ["O", 0.8319, 0.9924, 0.8327], ["O", 0.1052, 0.2389, 0.8317], ["Si", 0.7533, 0.5429, 0.8523], ["O", 0.8334, 0.4857, 0.8773], ["O", 0.062, 0.611, 0.8381], ["Er", 0.0658, 0.614, 0.79], ["O", 0.554, 0.3526, 0.9141], ["O", 0.5076, 0.4994, 0.6428], ["O", 0.5018, 0.89, 0.7308], ["O", 0.1369, 0.9765, 0.686], ["O", 0.8299, 0.4446, 0.7087], ["Er", 0.4916, 0.3813, 0.8027], ["O", 0.6713, 0.3459, 0.6417], ["O", 0.6836, 0.4111, 0.8281], ["O", 0.4755, 0.4647, 0.9624], ["Si", 0.6784, 0.0118, 0.6548], ["O", 0.3675, 0.0818, 0.8612], ["Er", 0.7406, 0.5134, 0.6728], ["Si", 0.7496, 0.7563, 0.9435], ["O", 0.8568, 0.6942, 0.64], ["O", 0.408, 0.6269, 0.8655], ["O", 0.8778, 0.7104, 0.8475], ["O", 0.9935, 0.5052, 0.6425], ["Si", 0.5086, 0.4604, 0.9277], ["O", 0.5433, 0.0824, 0.9039], ["Si", 0.7715, 0.3647, 0.7393], ["Si", 0.7687, 0.7031, 0.7728], ["Si", 0.292, 0.9989, 0.7808], ["O", 0.507, 0.9903, 0.9633], ["O", 0.9226, 0.7419, 0.69], ["Si", 0.0653, 0.324, 0.8068], ["O", 0.6328, 0.3834, 0.7522], ["O", 0.0345, 0.4174, 0.8818], ["O", 0.3196, 0.1438, 0.965], ["Er", 0.2199, 0.4313, 0.7496], ["O", 0.384, 0.374, 0.8452], ["O", 0.8189, 0.127, 0.9637], ["O", 0.9956, 0.5081, 0.9616], ["O", 0.0576, 0.2337, 0.7766], ["Er", 0.6974, 0.2279, 0.802], ["O", 0.831, 0.6924, 0.9636], ["O", 0.1739, 0.0341, 0.915], ["O", 0.0895, 0.9821, 0.8456], ["O", 0.8402, 0.8942, 0.9222], ["O", 0.2891, 0.9163, 0.7493], ["Er", 0.9909, 0.152, 0.933], ["O", 0.7017, 0.1855, 0.7384], ["Er", 0.0259, 0.038, 0.8038], ["O", 0.8172, 0.1513, 0.6406], ["O", 0.6728, 0.0279, 0.7906], ["Er", 0.1645, 0.6668, 0.938], ["Er", 0.1867, 0.8497, 0.8511], ["O", 0.1459, 0.312, 0.9621], ["Si", 0.1808, 0.0112, 0.9493], ["O", 0.7952, 0.8657, 0.7838], ["Er", 0.7235, 0.3138, 0.921], ["Er", 0.0722, 0.8543, 0.7257], ["Si", 0.0033, 0.847, 0.6606], ["Er", 0.1647, 0.5452, 0.6708], ["O", 0.8165, 0.174, 0.9098], ["O", 0.6348, 0.6304, 0.9222], ["O", 0.9868, 0.9716, 0.6417], ["Si", 0.0137, 0.548, 0.8716], ["O", 0.1674, 0.0352, 0.7703], ["O", 0.1804, 0.3632, 0.6431], ["O", 0.1371, 0.8308, 0.6417], ["O", 0.223, 0.8593, 0.8035], ["O", 0.527, 0.0062, 0.6415], ["O", 0.2415, 0.6517, 0.7509], ["Er", 0.3349, 0.9922, 0.6676], ["Si", 0.7056, 0.918, 0.807], ["O", 0.1085, 0.6948, 0.8918], ["O", 0.3274, 0.681, 0.642], ["Er", 0.6409, 0.9774, 0.9304], ["O", 0.9322, 0.7283, 0.7674], ["O", 0.0066, 0.1142, 0.8854], ["Si", 0.5931, 0.0549, 0.716], ["O", 0.5649, 0.7926, 0.824], ["O", 0.1755, 0.4883, 0.7967], ["O", 0.5367, 0.4421, 0.702], ["O", 0.6848, 0.0287, 0.69], ["Er", 0.8877, 0.2021, 0.8636], ["O", 0.4208, 0.8802, 0.8607], ["Er", 0.2245, 0.1731, 0.8719], ["O", 0.8803, 0.4181, 0.7676], ["O", 0.6627, 0.8153, 0.9644], ["O", 0.6254, 0.5694, 0.8665], ["Er", 0.8641, 0.8822, 0.8728]]}, "definitions": "The barrier for holes is the channel's valence edge less the insulator's, and that for electrons is the insulator's conduction edge less the channel's. By our own rule, the glass's valence edge passes over one filled level for every 20 anions, which in oxides usually puts it 0.2 to 0.7 eV under the highest, and with nitrogen can put it further. Its conduction edge passes over up to as many empty levels that are spread over fewer than ten atoms.", "run_times": ["r²SCAN and HSE06 on the channel's crystal in our DFT code (8 atoms): 8 s on 16 vCPUs (Intel Xeon).", "melt, quench and vibrations of the glass with PET-MAD, 6 runs (110 atoms): 1,765 to 1,879 s each on 4 vCPUs (AMD EPYC).", "r²SCAN relaxation of the glass in our DFT code, 6 runs (110 atoms): 159 to 420 s each on 16 vCPUs (AMD EPYC, Intel Xeon).", "levels of the glass in our DFT code, once with HSE06 and twice with dielectric-dependent PBE0, 6 runs (110 atoms): 327 to 532 s each on 16 vCPUs (AMD EPYC, Intel Xeon).", "melt and quench of the insulator on the channel with PET-MAD, 10 runs (279 atoms): 1,216 to 1,776 s each on 16 vCPUs (AMD EPYC).", "r²SCAN relaxation of the stack in our DFT code, 10 runs (375 atoms): 235 to 571 s each on 16 vCPUs (AMD EPYC, Intel Xeon)."]}